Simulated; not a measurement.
{"formula": "NaSrPS4", "space_group": "P2_1/m", "property": "effective masses", "method": {"name": "r²SCAN+rVV10 without spin–orbit coupling or phonons, as the bare bands' conductivity masses, averaged over each edge's carriers at 300 K", "program": "The DFT code and BoltzTraP2 26.3.1", "known_error": "In our tests against HSE06 with spin–orbit coupling, r²SCAN's mean masses were 8% off for the electrons of 12 semiconductors and 13% off for the holes of nine, which were mostly too light."}, "notes": ["A carrier's mass is the harmonic mean over directions.", "The distance to the next band is the least at one k-point, among the states within 0.1 eV of the edge.", "Coordinates of k are in the reciprocal axes of the conventional cell.", "The remaining notes are on the crystal's structure and ground state.", "The gap in r²SCAN+rVV10 is typically 20 to 30% too narrow, by our tests."], "structure": {"cell": {"a": 6.536, "b": 6.539, "c": 8.176, "beta": 105.27}, "sites": [["Na", "2e", 0.2399, 0.25, 0.049], ["Sr", "2e", 0.2266, 0.25, 0.5478], ["P", "2e", 0.7882, 0.25, 0.7112], ["S", "2e", 0.5846, 0.25, 0.8599], ["S", "2e", 0.6429, 0.25, 0.4552], ["S", "4f", 0.0138, 0.5022, 0.2385]], "relaxed_in": "r²SCAN+rVV10", "starting_structure": "a calculated one from the Alexandria database"}, "values": {"electron_mass_mₑ": 0.82, "electron_masses_by_direction_mₑ": {"along b": 0.57, "at 7° from [10−1]": 0.68, "at 6° from [101]": 2.3}, "electron_density_of_states_mass_mₑ": 0.96, "effective_density_of_conduction_states_at_300_K_per_cm3": 2.4e+19, "conduction_bottom_at": "zone-boundary point k = (0.5, 0, 0)", "distance_to_the_next_conduction_band_eV": 0.48, "hole_mass_mₑ": 1.1, "hole_masses_by_direction_mₑ": {"along b": 0.43, "at 13° from [10−1]": 3.7, "along [101]": 20}, "hole_density_of_states_mass_mₑ": 3.4, "effective_density_of_valence_states_at_300_K_per_cm3": 1.5e+20, "valence_top_at": "near k = (0.34, 0, 0.25)", "distance_to_the_next_valence_band_eV": 0.12}, "ground_state": {"method": "r²SCAN+rVV10", "program": "dft", "energy_above_hull_meV_per_atom": 11, "magnetic_order": "none"}, "notes_on_the_results": {"notes": ["The remaining notes are on the crystal's structure and ground state.", "Another structure of this formula, one built by analogy with a form of TlSrPS₄, in space group P2_12_12_1, lies 8 meV per atom below the crystal."]}, "run_times": {"this_property": ["r²SCAN+rVV10 single point with band energies, 6 runs (14 atoms, 30 k-points): from 12 s (bands at 53 k-points) to 25 s (bands at 320 k-points) on 16 vCPUs (Intel Xeon), summing to 1.8 min.", "r²SCAN+rVV10 single point with band energies (14 atoms, 30 k-points, bands at 1 k-point): 12 s on 4 vCPUs (Intel Xeon).", "BoltzTraP2, band interpolation and Boltzmann transport (14 atoms, 7 bands, 771 irreducible k-points): 21 s on 4 vCPUs (AMD EPYC).", "Together these used 30 vCPU-minutes."]}}